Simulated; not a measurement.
{"formula": "PbMg3Br8", "space_group": "R-3m", "property": "one free layer's structure and bands, and the energy to peel it off the crystal", "method": {"name": "r²SCAN+rVV10, with HSE06 for the gap that is marked so", "program": "dft", "known_error": "In our tests its exfoliation energies lay within the wide scatter of measurements for three crystals and 35% under the one measurement for a fourth, the gaps of 11 monolayers were on average a fifth narrower than tunnelling spectra give on a substrate (which itself narrows them), and the ionisation energies of three dichalcogenides were within 0.15 eV of the usual values on a substrate, so that with the narrow gaps their affinities came out 0.4 to 0.6 eV too large, while wide-gap BN's ionisation energy was 1.5 eV too small. Those tests were all without HSE06."}, "notes": ["The layer's other figures leave out spin–orbit coupling.", "The shortest contact between the crystal's layers is Br–Br.", "The layer was relaxed with about 14 Å of vacuum between its images, keeping its symmetry, and wasn't tested for distortions or unstable vibrations. Its cell is converged to about 0.3% by its stress, with any steps made between relaxations in fixed cells.", "The space group and the ground state are the bulk crystal's, as are the sizes of the errors in the later notes, though their warnings about the method hold for the layer too.", "The remaining notes are on the crystal's structure and ground state.", "Without spin–orbit coupling, the gap in r²SCAN+rVV10 of a halide of Tl or Pb is typically about 10% too narrow.", "With spin–orbit coupling a gap in r²SCAN+rVV10 is usually too narrow, so it needn't be nearer the real one than the gap without."], "caution": "Some of these results are doubtful; see the notes after them.", "values": {"exfoliation_energy_meV_per_Å2": 11.0, "exfoliation_energy_meV_per_atom": 51, "layer_band_gap_eV": 3.86, "layer_gap_is_direct": false, "layer_least_direct_gap_eV": 4.33, "layer_valence_top_at": "K", "layer_conduction_bottom_at": "Γ", "layer_band_gap_hse06_eV": 4.29, "layer_band_gap_with_spin_orbit_eV": 3.29, "layer_ionisation_energy_eV": 6.75, "layer_electron_affinity_eV": 2.89, "layer_magnetic_order": "none", "layer_thickness_between_outermost_nuclei_Å": 3.1, "layer_strain_when_freed_percent": -0.2, "layer_spacing_in_the_crystal_Å": 6.27, "shortest_contact_between_layers_Å": 3.83}, "structure": {"free_layer": {"layer_group_in_its_standard_setting": "p-3m1", "cell": {"a": 7.997, "b": 7.997, "gamma": 120.0}, "columns": ["element", "x", "y", "height_Å"], "atoms": [["Pb", 0.0, 0.0, 0.0], ["Mg", 0.0, 0.5, 0.0], ["Mg", 0.5, 0.0, 0.0], ["Mg", 0.5, 0.5, 0.0], ["Br", 0.1819, 0.3639, -1.552], ["Br", 0.1819, 0.8181, -1.552], ["Br", 0.6361, 0.8181, -1.552], ["Br", 0.6667, 0.3333, -1.475], ["Br", 0.3333, 0.6667, 1.475], ["Br", 0.3639, 0.1819, 1.552], ["Br", 0.8181, 0.1819, 1.552], ["Br", 0.8181, 0.6361, 1.552]], "relaxed_in": "r²SCAN+rVV10"}, "bulk_crystal": {"cell": {"a": 8.012, "c": 18.82}, "sites": [["Pb", "3a", 0, 0, 0], ["Mg", "9e", 0.5, 0, 0], ["Br", "6c", 0, 0, 0.2541], ["Br", "18h", 0.1513, 0.8487, 0.5851]], "relaxed_in": "r²SCAN+rVV10", "starting_structure": "a calculated one from the Alexandria database"}}, "ground_state": {"method": "r²SCAN+rVV10", "program": "dft", "energy_above_hull_meV_per_atom": 46, "magnetic_order": "none"}, "notes_on_the_results": {"notes": ["Where the edges lie is less sure than the gap, since other valleys may come close.", "In HSE06, by the DFT code, at the same positions and without spin–orbit coupling, the layer's gap is 4.29 eV, indirect by 0.49 eV. The crystal's gap in HSE06 is 4.23 eV.", "In the DFT code's r²SCAN+rVV10, the layer's gap is 3.29 eV with spin–orbit coupling and 3.86 eV without.", "The remaining notes are on the crystal's structure and ground state.", "The crystal's relaxation began in space group C2/m with 12 atoms in the primitive cell, and ended within 0.03 Å of the higher symmetry of space group R-3m."]}, "run_times": {"this_property": ["r²SCAN+rVV10 single point, 9 runs (12 atoms): from 8 s (45 k-points) to 21 s (9 k-points, cell with vacuum) on 4 vCPUs (Intel Xeon), summing to 2.4 min.", "r²SCAN+rVV10 relaxation in a fixed cell, 3 runs (12 atoms, 9 k-points, cell with vacuum): from 13 s (4 steps) to 22 s (3 steps) on 4 vCPUs (Intel Xeon), summing to 51 s.", "r²SCAN+rVV10 single point with band energies, 4 runs (12 atoms, 9 k-points, cell with vacuum): from 14 s (bands at 38 k-points) to 21 s (bands at 45 k-points) on 16 vCPUs (Intel Xeon), summing to 73 s.", "HSE06 single point with band energies (12 atoms, 9 k-points, bands at 3 k-points, cell with vacuum): 22 s on 32 vCPUs (Intel Xeon).", "HSE06 single point with band energies (12 atoms, 16 k-points, bands at 6 k-points): 25 s on 16 vCPUs (Intel Xeon).", "r²SCAN+rVV10+SOC single point with band energies, 2 runs (12 atoms, 9 k-points, cell with vacuum): 16 s (bands at 10 k-points) and 16 s (with a search for the band edges over many further k-points) on 16 vCPUs.", "Together these used 59 vCPU-minutes."]}}